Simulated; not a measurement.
{"molecule": "ZnMeF", "what": "The cross section and rate for the ionisation of fluoro(methyl)zinc by electrons, with its polarisability, in the gas", "formula": "CH3FZn", "ligands": {"Me": "methyl"}, "about": "Each species is calculated as one molecule in vacuum, in its lowest form found. Molecules are chosen to fill series, and some have never been made.", "series": ["The ions of MMeF, in the gas", "The ions of ZnFX, in the gas", "The ions of ZnMeX, in the gas", "The ions of ZnMe₂₋ₙFₙ, in the gas"], "method": {"structure": "The lowest form found of the neutral, a singlet, from starts that the learned potential OrbMol-v2 proposed. It was relaxed in ωB97X-D3(BJ), in PySCF.", "cross_section": "The binary-encounter-Bethe (BEB) model of Kim and Rudd (Phys. Rev. A 50, 3954), a formula with no fitted constant, on the binding and kinetic energies of Hartree–Fock orbitals from PySCF 2.15.1. Those are in def2-TZVP. The level with the largest share (99%) of the orbital that ωB97X-D3(BJ)'s ion lacks is moved to ωB97M-V's vertical ionisation energy, as is any that lies above that, and the others keep Hartree–Fock's energies, which are often too deep. The rates depend strongly on those levels, so they're rougher than the peak. It's the total over all the ions that a collision gives, but leaves out excitation followed by autoionisation. Orbitals of like energies are listed together. Atoms beyond Ne have that basis uncontracted, and SBKJC core potentials, after Huo and Kim (Chem. Phys. Lett. 319, 576). Ionisation from those cores is left out.", "on_G₀W₀'s_levels": "The same sum, on ωB97X-D3(BJ)'s orbitals in that basis, with their binding energies from PySCF's G₀W₀ (density-fitted, by analytic continuation), and with no level moved. Each estimates a band of the photoelectron spectrum, without spin–orbit coupling, though beyond about 20 eV a real band often breaks up into satellites. Levels that DFT puts deeper than 40 eV only keep DFT's energies, and are marked so. A level's make-up is Löwdin's, in the free atoms' orbitals.", "dipole_and_polarisability": "ωB97M-V without its VV10 term, in PySCF, with all electrons in x2c-TZVPPall and diffuse functions. The polarisability is the electronic part alone, from the dipole in small static fields."}, "checks_against_measurements": ["On 13 measured peak cross sections of main-group molecules (etchants, CO2 and halides of Si, Ga, Ge and Sn), BEB on Hartree–Fock's levels is off by a mean of 1.54 Å² (20.6%), and it misses the limits that were set beforehand (20% in values, 50% in their differences, and 85% of those with the right sign). Its mean signed error is -9.8%, and its largest is 3.71 Å². Its differences between related molecules are 38% off, and 10 of the 11 that are clearly not zero have the right sign. On those 13, BEB on G₀W₀'s levels is off by 22.7%, and misses the limits too. On 7 more (alcohols, oxides of nitrogen and C2H2), which are too few to judge, the two are off by 12.5% and 20.6%, or 16.1% and 19.5% with a rough value for SiMe4.", "The rates, and the cross sections away from the peak, aren't checked.", "On 240 measured photoelectron bands up to 20 eV, of 50 small closed-shell molecules with no metal (matched in order), G₀W₀ is off by a mean of 0.24 eV (1.6%) and at most 1.0 eV, which passes the limit of 3% that was set beforehand. On 58 measured first bands of closed shells, many with heavy atoms, G₀W₀ is off by a mean of 0.15 eV (1.3%) and at most 0.5 eV, which passes the limit of 3% that was set beforehand. Radicals' aren't checked.", "On 16 measured polarisabilities (of hydrides, halides, three metallocenes and OsO4), ωB97M-V is off by a mean of 0.31 Å³ (3.6%), which passes the limit of 6% that was set beforehand, as do its trends. It had no case like this one, so this counts as unchecked."], "vertical_ionisation_energy_eV": {"ωB97M-V": 11.42, "PBE0-D3(BJ)": 11.3, "r²SCAN-D4": 11.23, "B2GP-PLYP-D3(BJ)": 11.38, "CCSD(T)": 11.39}, "Hartree–Fock_orbitals_[binding_eV,kinetic_eV,electrons]": [[11.5, 31.0, 2, "moved to the ionisation energy"], [14.8, 62.9, 4], [15.2, 55.0, 4], [15.5, 97.0, 2], [21.7, 258.9, 2], [22.1, 297.9, 8], [25.4, 45.6, 2], [39.9, 105.3, 2], [106.6, 151.1, 6], [158.8, 79.2, 2], [305.2, 435.9, 2], [712.9, 1013.4, 2]], "BEB_cross_section_Å²": {"12 eV": 0.0559, "15 eV": 0.365, "20 eV": 1.56, "30 eV": 3.5, "50 eV": 5.45, "70 eV": 6.14, "100 eV": 6.35, "200 eV": 5.65, "500 eV": 3.77, "1000 eV": 2.45}, "its_peak": {"eV": 98, "Å²": 6.35}, "BEB_rate_coefficient_for_Maxwellian_electrons_m³_per_s": {"kT = 2 eV": {"value": 6.2e-17, "with_the_methods'_highest_and_lowest_ionisation_energies": [6.2e-17, 6.8e-17]}, "kT = 3 eV": {"value": 6.6e-16, "with_the_methods'_highest_and_lowest_ionisation_energies": [6.6e-16, 7e-16]}, "kT = 5 eV": {"value": 5.4e-15, "with_the_methods'_highest_and_lowest_ionisation_energies": [5.4e-15, 5.6e-15]}, "kT = 10 eV": {"value": 3.4e-14, "with_the_methods'_highest_and_lowest_ionisation_energies": [3.4e-14, 3.5e-14]}}, "on_G₀W₀'s_levels": {"G₀W₀_levels_[binding_eV,kinetic_eV,electrons,make-up]": [[11.4, 35.6, 2, "69% C 2p"], [13.1, 97.8, 4, "92% F 2p"], [13.9, 109.8, 2, "70% F 2p"], [14.4, 35.4, 4, "56% C 2p, 36% H 1s"], [17.8, 248.6, 2, "79% Zn 3d"], [17.9, 293.3, 8, "97% Zn 3d"], [22.6, 38.5, 2, "53% C 2s, 40% H 1s"], [34.3, 106.4, 2, "95% F 2s"], [90.9, 150.5, 6, "100% Zn 3p", "DFT's"], [138.2, 78.8, 2, "99% Zn 3s", "DFT's"], [279.5, 435.5, 2, "99% C 1s", "DFT's"], [671.6, 1012.9, 2, "100% F 1s", "DFT's"]], "BEB_cross_section_Å²": {"12 eV": 0.0567, "15 eV": 0.55, "20 eV": 1.98, "30 eV": 4.24, "50 eV": 6.36, "70 eV": 7.08, "100 eV": 7.29, "200 eV": 6.48, "500 eV": 4.34, "1000 eV": 2.82}, "its_peak": {"eV": 97, "Å²": 7.29}, "BEB_rate_coefficient_for_Maxwellian_electrons_m³_per_s": {"kT = 2 eV": 7.8e-17, "kT = 3 eV": 8.4e-16, "kT = 5 eV": 6.8e-15, "kT = 10 eV": 4.1e-14}, "agreement": "Its first level, at 11.37 eV, is within 1% of ωB97M-V's vertical ionisation energy. Its peak is 15% above that on Hartree–Fock's levels, and its rate at kT = 3 eV is 27% above theirs."}, "in_ωB97M-V": {"dipole_moment_D": 2.82, "mean_polarisability_Å³": 5.45}, "atoms_in_ωB97X-D3(BJ)_Å": "Zn 0.000 0.000 0.000; C -0.499 0.951 -1.586; H -1.556 1.225 -1.553; H -0.333 0.334 -2.472; H 0.090 1.864 -1.688; F 0.457 -0.873 1.458", "run_times": ["ωB97X-D3(BJ) relaxations of a neutral species, with its vibrations, and its single points in four functionals and with spin–orbit coupling, and its ions at that structure, its Hartree–Fock orbitals and its dipole in small fields, in PySCF (6 atoms): 159 s on 4 vCPUs (AMD EPYC).", "ωB97X-D3(BJ) single points of a neutral and its cation, with the neutral's Hartree–Fock orbitals and G0W0 levels, in PySCF (6 atoms): 16 s on 4 vCPUs (AMD EPYC)."]}